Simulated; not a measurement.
{"formula": "C2H8Br3CuNO", "space_group": "P-1", "property": "refractive index and optical absorption", "method": {"name": "r²SCAN+rVV10 by independent particles, moved to HSE06's gap, without excitons, local fields, phonons or spin–orbit coupling", "program": "dft", "known_error": "We have no test on magnets, and in our tests on 54 other crystals with direct gaps over 1.2 eV, it missed the refractive index measured below the gap by 3% on average."}, "notes": ["The onsets share the error of HSE06's gap. In our tests on nine magnetic oxides of copper, HSE06's gap was always wider than the measured one, by 1.4 eV on average.", "The remaining notes are on the crystal's structure and ground state.", "r²SCAN binds monovalent Cu in halides too weakly against divalent Cu and the metal, by 0.3 to 0.5 eV for each Cu atom in our tests against measurement. So it makes the real CuCl, CuBr and CuI unstable, and halides with less Cu too stable.", "Without a U, the gap in r²SCAN+rVV10 of a compound with moments on an open d shell can be several times too narrow.", "r²SCAN+rVV10 can choose the wrong magnetic order, or give one to a crystal that really has none."], "caution": "Some of these results are doubtful; see the notes after them.", "structure": {"cell": {"a": 6.387, "b": 8.044, "c": 8.728, "alpha": 67.7, "beta": 79.31, "gamma": 78.27}, "sites": [["N", "2i", 0.2257, 0.2517, 0.4934], ["H", "2i", 0.0557, 0.3572, 0.2072], ["H", "2i", 0.1072, 0.3211, 0.5538], ["H", "2i", 0.1337, 0.3703, 0.7833], ["H", "2i", 0.1648, 0.1483, 0.4828], ["H", "2i", 0.2086, 0.5367, 0.0912], ["H", "2i", 0.3487, 0.1929, 0.5674], ["H", "2i", 0.3808, 0.4761, 0.3472], ["H", "2i", 0.4383, 0.2926, 0.2724], ["Cu", "2i", 0.239, 0.9283, 0.1096], ["C", "2i", 0.1361, 0.4609, 0.216], ["C", "2i", 0.3117, 0.3739, 0.3271], ["O", "2i", 0.0144, 0.4202, 0.7158], ["Br", "2i", 0.1282, 0.9114, 0.8604], ["Br", "2i", 0.2789, 0.874, 0.3949], ["Br", "2i", 0.4185, 0.2493, 0.9419]], "relaxed_in": "r²SCAN+rVV10", "starting_structure": "a calculated one from the Materials Project"}, "values": {"refractive_index_at_long_wavelengths": 1.85, "electronic_permittivity": 3.43, "refractive_index_at_589_nm": 2.03, "refractive_index_at_589_nm_by_polarisation": {"at 31° from b": 1.7, "at 54° from a": 2.08, "at 35° from c": 2.27}, "birefringence_at_long_wavelengths": 0.301, "birefringence_at_589_nm": 0.572, "abbe_number": null, "onset_of_direct_absorption_at_1_per_μm_eV": 2.25, "onset_above_band_gap_eV": 0.01, "onset_of_direct_absorption_at_10_per_μm_eV": 2.35, "direct_absorption_at_589_nm_per_μm": 0, "efficiency_of_an_ideal_solar_cell_0.5_μm_thick_by_direct_absorption_percent": 14.6}, "ground_state": {"method": "r²SCAN+rVV10", "program": "dft", "energy_above_hull_meV_per_atom": 91, "magnetic_order": "antiferromagnetic"}, "notes_on_the_results": {"notes": ["Every transition is moved up by 1.30 eV, which makes the least direct gap 2.25 eV, as in HSE06. That is also its band gap, to within 0.02 eV.", "The transition across r²SCAN+rVV10's least direct gap is weak: its Kane energy 2|p|²/m is 0.02 eV, as a mean over polarisations. No transition at that point up to 3.0 eV higher has a mean Kane energy of 1 eV. But absorption is strong just above that gap, so the transition across the least direct gap doesn't describe the edge.", "Some polarisation reaches 1 per μm at 2.25 eV, and at 3.90 eV all of them do, a spread of 1.65 eV. The first polarisation lies at 36° from c and the last at 37° from b, 90° apart. In between, the strongest absorption falls back to 0.34 per μm, at 2.85 eV.", "Up to 9 eV, the mean ε₂, smoothed, has peaks of 1.2 at 2.4 eV, 1.5 at 3.0 eV, 2.3 at 3.8 eV and 0.87 at 4.9 eV.", "The mean index doesn't rise from 656 nm to 486, where it is 1.96 and 1.81, so it has no Abbe number.", "Sunlight (AM1.5G) offers 9.9 mA/cm² above the band gap of 2.24 eV, of which a film 500 nm thick on a mirror, with no reflection at its front, absorbs 8.2. With only the radiative loss of a perfect absorber with that gap, a film's efficiency would be 14.6%. That is as uncertain as the absorption near the edge.", "The shift exceeds the gap that it corrects, so the strength of the absorption near the edge is uncertain. Where that absorption is strong, the index is uncertain too, even at long wavelengths. In a magnet one shift for all transitions is crude, and those within an ion's own shell, which colour many such crystals, are missing. Local fields would lower the index and the absorption most for light polarised perpendicular to its chains."]}, "run_times": {"this_property": ["HSE06 single point with band energies (64 atoms, 12 k-points, bands at 7 k-points, spin-polarised): 2.1 min on 32 vCPUs (AMD EPYC).", "r²SCAN+rVV10 single point with independent-particle optics, 2 runs (64 atoms, 48 k-points, spin-polarised): 1.9 min (1 k-point for the optics, 80 empty bands) and 79 min (178 empty bands) on 16 vCPUs (AMD EPYC).", "Together these used 23 vCPU-hours."]}}